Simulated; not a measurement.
{"formula": "RbH", "space_group": "Fm-3m", "property": "self-trapping of a carrier as a small polaron", "of": {"carrier": "electron"}, "method": {"name": "r²SCAN+rVV10 supercell at one k-point, searched from several distortions in PBEsol, with the carrier's self-interaction avoided by taking its energy from an orbital of the distorted, neutral cell and its forces from a run with a twentieth of it", "program": "VASP 6.6.1, with our DFT code for the permittivities", "known_error": "In 34 cases in oxides and halides, of which only three were free holes, it agreed with measurement on whether a carrier traps itself."}, "notes": ["A starting distortion around a single atom was calculated for Rb, and for no other element.", "The remaining notes are on the crystal's structure and ground state.", "The gap in r²SCAN+rVV10 is typically 20 to 30% too narrow, by our tests."], "caution": "The crystal's structure or ground state is in some doubt; see the notes after the results.", "values": {"trapping_energy_eV": 0.0}, "structure": {"cell": {"a": 5.948}, "sites": [["Rb", "4a", 0, 0, 0], ["H", "4b", 0.5, 0.5, 0.5]], "relaxed_in": "r²SCAN+rVV10", "starting_structure": "a measured one, of the deuterated compound, from the Crystallography Open Database"}, "ground_state": {"method": "r²SCAN+rVV10", "program": "our DFT code", "energy_above_hull_meV_per_atom": 0, "magnetic_order": "none"}, "notes_on_the_results": {"notes": ["The supercell has 54 atoms, and its images lie 12.6 Å apart. In that cell, at one mean-value k-point, away from Γ, VASP relaxed two starting distortions with PBEsol, in which none bound the electron, and then the likeliest of them with r²SCAN+rVV10. In r²SCAN+rVV10, at that k-point, the undistorted cell's lowest empty orbital is 100% on Rb, counting only what lies within spheres about the atoms, which would miss much of it if it is s-like.", "No self-trapped electron was found. From the likeliest starting structure it spread too far to count as localised in both functionals, even when the forces that it exerts on the atoms were artificially increased. So the trapping energy is given as 0. A large polaron, wider than the cell, isn't ruled out.", "The remaining notes are on the crystal's structure and ground state.", "Learned potentials relaxed some other structures of this formula and put them higher, and DFT didn't calculate them, so one may still be lower."]}, "run_times": {"this_property": ["Our DFT code, r²SCAN single point, 2 runs (2 atoms): 3 s (6×6×6 k-mesh) and 4 s (9×9×9 k-mesh) on 4 vCPUs (AMD EPYC).", "Our DFT code, r²SCAN single point with band energies, 2 runs (2 atoms, 6×6×6 k-mesh): 4 s (bands at 47 k-points) and 4 s (bands at 3 k-points) on 4 vCPUs.", "Our DFT code, r²SCAN DFPT Γ-point phonons, permittivity and Born charges with their ground state (2 atoms, 6×6×6 k-mesh, further k-points of its own for the field's response): 8 s on 4 vCPUs (AMD EPYC)."]}}